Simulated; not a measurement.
{"title": "The resistivity that dilute O adds to Al3Ti", "method": "Plane-wave PAW DFT in our DFT code, at 570 eV with a Fermi–Dirac smearing of 0.1 eV. In a small cell of 64 sites, r²SCAN relaxed each defect from one or more shaken starts with no symmetry, and the lowest end was searched for lower electronic and magnetic states in each functional but LAK, which is run without spin, and only where r²SCAN finds no moment. A moment that gains under 0.01 eV is dropped. That form, and up to two within 0.2 eV of it, were then relaxed with their symmetry held in a large cell of 256 sites at the crystal's own lattice, which chose between them. The resistivity is that of a lone defect in the infinite metal, to all orders in the large cell's self-consistent potential (on 3×3×3 k-points), and is averaged over its equivalent sites and orientations. One at.% is one defect for each 100 of the crystal's atoms. At the Al site 2b and the Al site 4d, a separate search in that small cell began with the guest in holes beside the empty site, or in the place of an unlike neighbour that had moved onto it. A few of its lowest new ends were further starts, and were ranked in the large cell too. One is taken if it's lower by about 0.02 eV or more. PBEsol, RPBE and LAK take the same structure, scaled to their own volume of the crystal. It's the cold, dilute limit, with no phonons, clusters or Kondo effect, and with no spin–orbit coupling unless that is named.", "our tests": "In our r²SCAN tests on about ten symmetric defects in six good metals, a denser mesh or a smearing of 0.04 eV changed the resistivity by at most 2%, and a cell of half the size by at most 4% (or 5% for one very weak scatterer). On 28 impurities' places, about twice as many fresh starts of the same kinds found nothing lower by more than about 0.01 eV, but other kinds of start often did. The functionals' spread is no bound on the error. Every guest between the sites also had a separate search, which began with it in a host atom's place. That found a lower form for about one in twelve, all in compounds, and their records give that form or tell of it. About half of all the guests between the sites also had a wider search in VASP, which led to a form lower than ours for about 4% of them, so some of the rest probably have one too. Where H, B, C, N, O, F, P, S, Cl or Ar stands for a host atom, it was also searched from farther off that site. That found a lower form or pair at about one site in five, as their records say. Other guests had that search only in a few roomy hosts. About 600 of the searched sites also had a wider search in VASP, which led to a still lower form or pair at about 4% of them, so some of the rest probably have one too.", "lab check": "This method passed its lab check on elemental metals. The main method differed from the measured residual resistivities of 67 solutes and vacancies, in 12 elemental metals, by 30% on average, where our limit for passing is 35%. The 6 vacancies were off by a factor of 1.6 on average (5 too high), and the 12 solutes in cobalt by a factor of 1.6 on average (11 too low). The worst was a magnetic solute, too low by a factor of 4.9 in r²SCAN, but within a quarter in three other functionals. The main method differed from 6 less certain values, among them Ru's only two, by a factor of 2.3 on average. We found no measurement for Rh, Ir or a compound.", "host": {"formula": "Al3Ti", "structure": "D022", "space group": "I4/mmm (139)", "a, b and c in r²SCAN, Å": [3.827, 3.827, 8.556]}, "defects": [{"defect": "O between the sites", "the added resistivity in the dilute limit, in µΩ·cm per at.%, as a mean over directions": {"r²SCAN": 21.1, "PBEsol": 21.0, "RPBE": 21.2, "LAK": 20.9}, "the methods' range, as % of their mean": 1, "that resistivity along each axis, in r²SCAN": {"a": 17.6, "c": 28.1}, "that resistivity from the small cell, in r²SCAN": {"relaxed": 21.5}, "the relaxed defect, in r²SCAN": {"nearest atoms' distances from it, Å (and those of their sites in the perfect crystal)": ["1 Al at 1.84 (1.59)", "2 Al at 2.01 (1.99)", "2 Ti at 2.09 (1.99)"], "largest move of a host atom, Å": 0.25, "swelling of the crystal at a fixed number of sites, Å³, from the stress": 7.5, "Bader charge, e": -1.82, "host atoms' median Bader charges, e": {"Ti": 0.89}}, "search": {"starts": 6, "of which ended in this form": 2, "next lowest ends, in r²SCAN": [{"eV higher, in the large cell": 0.07, "nearest atoms": {"Ti": 1, "Al": 4}, "shortest distance, Å": 1.94}, {"eV higher, in the large cell": 0.11, "nearest atoms": {"Al": 3, "Ti": 1}, "shortest distance, Å": 1.81}]}}, {"defect": "O bound to a vacancy on the Ti site", "the added resistivity in the dilute limit, in µΩ·cm per at.%, as a mean over directions": {"r²SCAN": 39.5, "PBEsol": 40.1, "RPBE": 40.3, "LAK": 39.2}, "the methods' range, as % of their mean": 3, "that resistivity along each axis, in r²SCAN": {"a": 36.0, "c": 46.6}, "that resistivity from the small cell, in r²SCAN": {"relaxed": 39.2, "with the host's atoms left on their sites": 40.6}, "the relaxed defect, in r²SCAN": {"nearest atoms' distances from it, Å (and those of their sites in the perfect crystal)": ["1 Al at 1.82 (1.58)", "2 Al at 1.89 (2.01)", "1 Ti at 2.22 (2.18)"], "largest move of a host atom, Å": 0.25, "distance from the site's middle, Å": 1.82, "swelling of the crystal at a fixed number of sites, Å³, from the stress": 2.7}, "search": {"starts": 6, "of which ended in this form": 3, "next lowest ends, in r²SCAN": [{"eV higher, in the large cell": 0.24, "nearest atoms": {"Al": 3}, "shortest distance, Å": 1.82}, {"eV higher, in the small cell": 0.29, "nearest atoms": {"Al": 4}, "shortest distance, Å": 1.99}, {"eV higher, in the small cell": 1.96, "nearest atoms": {"Al": 4}, "shortest distance, Å": 1.85}]}}, {"defect": "O in a hole 2.0 Å from a vacancy on the Al site 2b", "the added resistivity in the dilute limit, in µΩ·cm per at.%, as a mean over directions": {"r²SCAN": 20.2, "PBEsol": 19.4, "RPBE": 19.8, "LAK": 20.3}, "the methods' range, as % of their mean": 5, "that resistivity along each axis, in r²SCAN": {"a": 16.3, "c": 28.0}, "that resistivity from the small cell, in r²SCAN": {"relaxed": 21.1, "with the host's atoms left on their sites": 23.6}, "the relaxed defect, in r²SCAN": {"nearest atoms' distances from it, Å (and those of their sites in the perfect crystal)": ["1 Al at 1.94 (1.85)", "1 Al at 1.96 (1.86)", "2 Ti at 1.98 (1.94)"], "largest move of a host atom, Å": 0.15, "distance from the site's middle, Å": 2.01, "swelling of the crystal at a fixed number of sites, Å³, from the stress": 3.0, "Bader charge, e": -1.68, "host atoms' median Bader charges, e": {"Ti": 0.89}}, "search": {"starts": 7, "of which ended in this form": 1, "next lowest ends, in r²SCAN": [{"eV higher, in the large cell": 0.34, "nearest atoms": {"Al": 1, "Ti": 2}, "shortest distance, Å": 1.86}, {"eV higher, in the small cell": 0.55, "nearest atoms": {"Al": 2, "Ti": 3}, "shortest distance, Å": 1.86}, {"eV higher, in the small cell": 0.74, "nearest atoms": {"Al": 2, "Ti": 2}, "shortest distance, Å": 1.81}]}}, {"defect": "O in a hole 2.2 Å from a vacancy on the Al site 4d", "the added resistivity in the dilute limit, in µΩ·cm per at.%, as a mean over directions": {"r²SCAN": 26.3, "PBEsol": 25.4, "RPBE": 26.4, "LAK": 26.5}, "the methods' range, as % of their mean": 4, "that resistivity along each axis, in r²SCAN": {"a": 27.0, "c": 24.9}, "that resistivity from the small cell, in r²SCAN": {"relaxed": 26.0, "with the host's atoms left on their sites": 30.9}, "the relaxed defect, in r²SCAN": {"nearest atoms' distances from it, Å (and those of their sites in the perfect crystal)": ["2 Al at 1.94 (1.92)", "2 Ti at 2.04 (1.92)", "1 Al at 2.15 (2.03)"], "largest move of a host atom, Å": 0.13, "distance from the site's middle, Å": 2.25, "swelling of the crystal at a fixed number of sites, Å³, from the stress": 1.9, "Bader charge, e": -1.78, "host atoms' median Bader charges, e": {"Ti": 0.89}}, "search": {"starts": 7, "of which ended in this form": 1, "next lowest ends, in r²SCAN": [{"eV higher, in the large cell": 0.23, "nearest atoms": {"Al": 3, "Ti": 1}, "shortest distance, Å": 1.91}, {"eV higher, in the large cell": 0.37, "nearest atoms": {"Al": 2, "Ti": 1}, "shortest distance, Å": 1.85}, {"eV higher, in the small cell": 1.31, "nearest atoms": {"Al": 1, "Ti": 3}, "shortest distance, Å": 1.77}]}}], "where it sits": {"about": "Each place's energy over the lowest one's, in eV, with any host atom that it replaces returned to the crystal. Vibrations are left out, and this doesn't say how much dissolves. The energies depend on the host's chemical potentials, and are given at the two outer bounds, where one of its own point defects costs nothing. A compound that forms a second phase first can stop an eV or more short of either. A functional is left out if those defects lack it, or if in it they would form by themselves. A place that is lowest at both bounds is lowest at any composition, and otherwise these don't settle it.", "at the bound that is rich in Al": {"between the sites": {"r²SCAN": 0.52, "PBEsol": 0.35, "RPBE": 0.54}, "bound to a vacancy on the Ti site": {"r²SCAN": 0.0, "PBEsol": 0.0, "RPBE": 0.0}, "in a hole 2.0 Å from a vacancy on the Al site 2b": {"r²SCAN": 1.86, "PBEsol": 1.74, "RPBE": 1.71}, "in a hole 2.2 Å from a vacancy on the Al site 4d": {"r²SCAN": 2.33, "PBEsol": 2.14, "RPBE": 2.17}}, "at the bound that is rich in Ti": {"between the sites": {"r²SCAN": 0.0, "PBEsol": 0.0, "RPBE": 0.0}, "bound to a vacancy on the Ti site": {"r²SCAN": 1.46, "PBEsol": 1.52, "RPBE": 1.26}, "in a hole 2.0 Å from a vacancy on the Al site 2b": {"r²SCAN": 0.68, "PBEsol": 0.77, "RPBE": 0.56}, "in a hole 2.2 Å from a vacancy on the Al site 4d": {"r²SCAN": 1.14, "PBEsol": 1.16, "RPBE": 1.03}}, "halfway between those": {"between the sites": {"r²SCAN": 0.0, "PBEsol": 0.0, "RPBE": 0.0}, "bound to a vacancy on the Ti site": {"r²SCAN": 0.47, "PBEsol": 0.59, "RPBE": 0.36}, "in a hole 2.0 Å from a vacancy on the Al site 2b": {"r²SCAN": 1.01, "PBEsol": 1.08, "RPBE": 0.86}, "in a hole 2.2 Å from a vacancy on the Al site 4d": {"r²SCAN": 1.47, "PBEsol": 1.48, "RPBE": 1.33}}}, "series": ["The resistivity of O between the sites in conductors for wiring", "The resistivity of foreign atoms between the sites of Al3Ti", "The resistivity of O in place of an atom in conductors for wiring", "The resistivity of foreign atoms on the Ti site of Al3Ti", "The resistivity of foreign atoms on the Al site 2b of Al3Ti", "The resistivity of foreign atoms on the Al site 4d of Al3Ti"], "structures, in r²SCAN": {"crystal": {"primitive vectors, Å": [[0.0, -3.8266, 0.0], [-3.8266, 0.0, 0.0], [1.9133, -1.9133, -4.2779]], "atoms, Å": ["Ti 0 0 0", "Al -1.9133 -1.9133 0", "Al -1.9133 -3.8266 -2.139", "Al 0 -1.9133 -2.139"], "supercell, in primitive vectors": [[2, -2, -4], [-3, -1, -2], [1, 3, -2]]}, "O between the sites": {"place in the crystal, Å": [-1.913, 0.0, 0.551], "nearest atoms, from there": ["O 0 0 0", "Al 0 0 1.843", "Al 0 -1.889 -0.674", "Al 0 1.889 -0.674", "Ti 2.018 0 -0.55", "Ti -2.018 0 -0.55", "Al 0 0 -2.856", "Al -1.967 1.943 1.636", "Al -1.967 -1.943 1.636", "Al 1.967 1.943 1.636", "Al 1.967 -1.943 1.636", "Al 1.916 -1.902 -2.701", "Al 1.916 1.902 -2.701", "Al -1.916 1.902 -2.701", "Al -1.916 -1.902 -2.701", "Al 0 -3.801 1.583", "Al 0 3.801 1.583", "Al -3.839 0 1.606", "Al 3.839 0 1.606", "Ti 0 -1.916 3.722", "Ti 0 1.916 3.722", "Al -1.952 0 3.767", "Al 1.952 0 3.767", "Ti 1.907 -3.796 -0.55", "Ti -1.907 -3.796 -0.55", "Ti 1.907 3.796 -0.55", "Ti -1.907 3.796 -0.55"]}, "O bound to a vacancy on the Ti site": {"place in the crystal, Å": [0.0, 0.0, 0.0], "nearest atoms, from there": ["O -1.726 0 -0.574", "Al -1.742 -1.768 0.088", "Al -1.742 1.768 0.088", "Al 1.789 1.795 -0.013", "Al 1.789 -1.795 -0.013", "Al 1.954 0 2.173", "Al 1.958 0 -2.182", "Al -0.001 1.941 2.198", "Al -0.001 -1.941 2.198", "Al 0.048 -2.009 -2.22", "Al 0.048 2.009 -2.22", "Al -1.957 0 2.34", "Al -1.975 0 -2.377", "Ti 0.001 -3.811 -0.002", "Ti 0.001 3.811 -0.002", "Ti 3.818 0 -0.001", "Ti -3.871 0 -0.003", "Al 0.024 0 -4.28", "Al 0.005 0 4.314", "Al -1.919 3.802 -2.126", "Al -1.919 -3.802 -2.126", "Al -3.812 1.907 2.131", "Al -3.812 -1.907 2.131", "Al 1.919 -3.822 2.131", "Al 1.919 3.822 2.131"]}, "O in a hole 2.0 Å from a vacancy on the Al site 2b": {"place of the site that lost its atom, Å": [-1.913, -1.913, 0.0], "nearest atoms, from there": ["O 0 -1.993 0.28", "Ti 1.935 1.93 0.002", "Ti -1.935 1.93 0.002", "Ti 1.96 -1.938 0.024", "Ti -1.96 -1.938 0.024", "Al 0 1.893 2.097", "Al 0 1.897 -2.098", "Al 1.932 -0.004 -2.127", "Al -1.932 -0.004 -2.127", "Al 0 -1.872 2.236", "Al -1.965 0.029 2.16", "Al 1.965 0.029 2.16", "Al 0 -1.889 -2.288", "Al 0 3.794 0.001", "Al 3.811 0.014 0.003", "Al -3.811 0.014 0.003", "Al 0 -3.899 -0.07", "Ti 0 0 4.246", "Ti 0 0 -4.267", "Al -1.914 3.825 2.138", "Al 1.914 3.825 2.138", "Al 1.913 3.827 -2.136", "Al -1.913 3.827 -2.136", "Al 1.919 -3.822 -2.144", "Al -1.919 -3.822 -2.144", "Al 3.834 1.92 -2.137", "Al -3.834 1.92 -2.137", "Al -1.955 -3.85 2.17", "Al 1.955 -3.85 2.17"]}, "O in a hole 2.2 Å from a vacancy on the Al site 4d": {"place of the site that lost its atom, Å": [-1.913, -3.827, -2.139], "nearest atoms, from there": ["O 0 0 -2.247", "Al 1.887 -1.925 0.027", "Al -1.887 -1.925 0.027", "Al 1.887 1.925 0.027", "Al -1.887 1.925 0.027", "Al -1.923 0 -2.01", "Al 1.923 0 -2.01", "Al 0 -1.896 2.085", "Al 0 1.896 2.085", "Ti 1.923 0 2.137", "Ti -1.923 0 2.137", "Ti 0 2.034 -2.161", "Ti 0 -2.034 -2.161", "Al 3.812 0 0.031", "Al -3.812 0 0.031", "Al 0 -3.844 0", "Al 0 3.844 0", "Al 0 0 4.264", "Al 0 0 -4.397", "Ti -3.799 1.913 -2.137", "Ti 3.799 -1.913 -2.137", "Ti -3.799 -1.913 -2.137", "Ti 3.799 1.913 -2.137"]}}, "run_times": ["r²SCAN relaxation of the perfect crystal in our DFT code (4 atoms): 9 s on 8 vCPUs (AMD EPYC).", "r²SCAN relaxations from several starts, without symmetry, in our DFT code, 6 runs (64 to 65 atoms): 250 to 1,300 s each on 16 vCPUs (AMD EPYC, Intel Xeon, Intel Xeon 6975P-C).", "r²SCAN relaxation in our DFT code, 3 runs (256 to 257 atoms): 298 to 444 s each on 16 vCPUs (AMD EPYC, Intel Xeon).", "r²SCAN relaxation in our DFT code, in which at least one calculation stopped for want of memory, 7 runs: 389 to 909 s each on 16 vCPUs (AMD EPYC, Intel Xeon, Intel Xeon 6975P-C).", "r²SCAN relaxation in our DFT code, 6 runs (256 to 257 atoms): 22 to 39 s each on one H100.", "r²SCAN search for lower electronic states in our DFT code, 4 runs (64 to 65 atoms): 248 to 571 s each on 16 vCPUs (AMD EPYC, AMD EPYC 9755, Intel Xeon).", "PBEsol stresses of the perfect crystal, for its volume, in our DFT code (4 atoms): 13 s on 8 vCPUs (AMD EPYC).", "PBEsol search for lower electronic states in our DFT code, 4 runs (64 to 65 atoms): 96 to 257 s each on 16 vCPUs (AMD EPYC, AMD EPYC 9755, Intel Xeon 6975P-C).", "RPBE stresses of the perfect crystal, for its volume, in our DFT code (4 atoms): 13 s on 8 vCPUs (AMD EPYC).", "RPBE search for lower electronic states in our DFT code, 4 runs (64 to 65 atoms): 123 to 253 s each on 16 vCPUs (AMD EPYC, AMD EPYC 9755, Intel Xeon).", "r²SCAN residual resistivity in our DFT code, in which at least one calculation stopped for want of memory: 564 s on 16 vCPUs (Intel Xeon).", "r²SCAN residual resistivity in our DFT code (257 atoms): 29 s on one H100.", "PBEsol residual resistivity in our DFT code, 4 runs (256 to 257 atoms): 365 to 986 s each on 16 vCPUs (AMD EPYC, AMD EPYC 9755, AMD EPYC 9R45).", "RPBE residual resistivity in our DFT code, 3 runs (256 to 257 atoms): 284 to 1,066 s each on 16 vCPUs (AMD EPYC, Intel Xeon, Intel Xeon 6975P-C).", "LAK stresses of the perfect crystal, for its volume, in our DFT code (4 atoms): 37 s on 8 vCPUs (Intel Xeon).", "LAK residual resistivity in our DFT code, in which at least one calculation stopped for want of memory, 3 runs: 253 to 1,219 s each on 16 vCPUs (AMD EPYC, Intel Xeon).", "LAK residual resistivity in our DFT code, 3 runs (256 to 257 atoms): 32 to 37 s each on one H100.", "r²SCAN residual resistivity in our DFT code, 10 runs (64 to 256 atoms): 51 to 1,258 s each on 16 vCPUs (AMD EPYC, AMD EPYC 9R45, Intel Xeon, Intel Xeon 6975P-C).", "r²SCAN single point on the perfect supercell in our DFT code, 2 runs (64 to 256 atoms): 8 to 92 s each on 16 vCPUs (AMD EPYC, Intel Xeon).", "PBEsol single point on the perfect supercell in our DFT code (256 atoms): 26 s on 16 vCPUs (AMD EPYC).", "RPBE single point on the perfect supercell in our DFT code (256 atoms): 81 s on 16 vCPUs (Intel Xeon).", "r²SCAN stresses of the perfect crystal, for its volume, in our DFT code (4 atoms): 23 s on 8 vCPUs (AMD EPYC).", "r²SCAN relaxation in our DFT code (256 atoms): 275 s on 32 vCPUs (AMD EPYC).", "RPBE residual resistivity in our DFT code, in which at least one calculation stopped for want of memory: 537 s on 16 vCPUs (Intel Xeon 6975P-C).", "RPBE residual resistivity in our DFT code (256 atoms): 28 s on one H100.", "LAK residual resistivity in our DFT code (256 atoms): 1,189 s on 16 vCPUs (Intel Xeon)."]}